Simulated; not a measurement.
{"title": "Selective deposition: the packing of a layer of OctPO₃H₂ [octylphosphonic acid] on bare W(110)", "series": [{"series": "Selective deposition: a layer of OctPO₃H₂ [octylphosphonic acid] on each surface", "what_changes": "the surface"}, {"series": "Selective deposition: a layer of each inhibitor on bare W(110)", "what_changes": "the inhibitor"}], "layer": "a layer of PC₈H₁₈O₃ from OctPO₃H₂, held by O–W bonds", "equation": "OctPO₃H₂ → PC₈H₁₈O₃* + ½ H₂", "notation": "A star marks what is bound to the surface.", "method": {"slab": "The slab was cut from the bulk crystal, with 4 atomic layers. The lowest 2 are held at the bulk's places. Its pattern was then repeated in a wider cell. For this record DFT relaxed all but the 42 held atoms of the slab's 84 (W₈₄), in a periodic cell of 12.94 by 12.94 Å at 118° (1.48 nm²) that is 32.5 Å high.", "dft": "Plane-wave PAW DFT, with a cutoff of 540 eV (around which the plane waves fade out), a 2×2 mesh of k-points shifted from Γ by 0.5 and 0.5 of a step, Gaussian smearing of 0.2 eV and a dipole correction. Each gas is one molecule in a box, at the same cutoff. Structures were converged on r²SCAN+rVV10's own forces, nearly always to 0.04 eV/Å, and to 0.1 unless a doubt says otherwise, by our optimiser, in which a learned potential only chooses the next point. Each energy is then a single point with a search for lower electronic states, magnetic ones included. The values in optB88-vdW, rev-vdW-DF2 and RPBE are such single points on r²SCAN+rVV10's structures, and not those methods' own minima or saddles. RPBE has no dispersion term, so can put a state that dispersion binds, as it does a large adsorbed molecule, far too high.", "form": "Its form is the product of a first reaction on the clean face: scission of its O–H bond. Our rule on r²SCAN+rVV10's rates picked it as the likeliest to last, of the forms that were calculated. The hydrogen that it leaves on the face is taken to go as H₂, with no barrier calculated. The fragment may well go on to lose more, which this layer leaves out.", "search": "Molecules were added one at a time, from 885 starts in all, which the potential PET-MAD (PET-MAD-S 1.6, learned from r²SCAN without spin), with D3(BJ) added, relaxed and ranked. The molecules could change their sites, and evenly spaced starts were tried too. The best were also annealed from 450 K with a second learned potential. At each listed coverage DFT took a few steps from the best few of each search, and relaxed the lowest. A lower packing may exist.", "lower_forms": "In r²SCAN+rVV10, the search for a precursor's reactions on this layer found the cell with 8 molecules 0.08 eV lower and the layer with a hole 0.40 eV lower. DFT relaxed each such form, in which molecules or protons have moved. The energies below are the lowest forms', but the structures, their other properties and the run times are the first search's. RPBE wasn't run on all those forms, so some energies lack it."}, "known_errors": ["This method's transition states missed our check against measurements: r²SCAN+rVV10 put 18 of 19, mostly of small molecules on silicon and metals, lower against the gas than experiments do, and was off by 0.38 eV on average (76% of their mean size, or 3.7 decades in a rate at 250 °C), and rev-vdW-DF2 by 0.30 eV (59%). A second check judged r²SCAN+rVV10's mean errors by pass marks that we fixed beforehand. Its measurements are mostly of small molecules, and its desorptions mostly of weakly bound ones, near 200 K. The 55 free-energy barriers to desorption from metals were 22% off, mostly too high, which passes, but is no better than guessing one value for all (rev-vdW-DF2 was 30% off, mostly too low, and misses). Without Au and Ag r²SCAN+rVV10's error is 32%, which would miss. The 31 on bare oxides and graphite were 18% off, which passes (rev-vdW-DF2 was 29% off, and misses). The 20 prefactors of desorption were 1.5 decades off, mostly too high, which only just passes, but is no better than guessing one value for all. The 16 free-energy barriers to a first reaction on metals were 26% off, mostly too low, which misses (rev-vdW-DF2 was 26% off, mostly too low, and misses). The 14 free-energy barriers to a layer's decomposition on metals were 51% off, mostly too high, which misses, and is no better than guessing one value for all (rev-vdW-DF2 was 50% off, and misses). The worst was four times too high, in a perfect layer that left its fragments no free site, and 3 more layers gave no value. The 10 chances that a precursor reacts at a collision were 4.2 decades off, too high in 8, which misses, and is no better than guessing one value for all (rev-vdW-DF2 was 4.0 decades off, too high in 8, and misses). About half of those references are our estimates from the dose that saturates a face, whereas the calculation is for its best site. The 12 chances that H₂ or CH₄ reacts at a collision with a metal were 1.6 decades off, too high in 12, which passes (rev-vdW-DF2 was 1.0 decades off, too high in 10, and passes). The 43 full layers' densities were 27% off, which misses. On metals the outcome was right for 42 of 43 molecules that react on heating, and 18 of 27 that leave whole, which misses. Another 5 of its slowest cases hadn't ended. No rate was checked for a precursor of Mo, Ru or Hf, on a native oxide, or for any precursor on a layer.", "Of 30 random early layers that were searched again, twice as hard and from another seed, 28 (nine on conductors) were compared in r²SCAN+rVV10, as the other two had since been given another form. The full layer's count changed in 10 (36%), by one molecule in seven and by two in three, so its density is rough. At the same coverage the mean energy of adding moved by 0.05 eV on average (4% of its mean size), either way. The first molecule's moved by over 0.1 eV in five, and by 0.69 eV (32%) at most.", "Every molecule takes one form, that of the first on the clean face, and counts only if it lies about as close to the face as that. Later reactions, such as further bonds to the face or cross-links, are left out, as are the barriers to adding each molecule. The cell holds a whole number of molecules, so the density comes in steps of 0.67 per nm². A real layer has disorder and gaps that so small a cell can't show.", "Energies are electronic ones, extrapolated to no smearing, with no zero-point, thermal or entropy terms and no spin–orbit coupling. They hold for this slab and coverage, and the slab's size wasn't varied for this case.", "These are calculated steps on ideal slabs, and no forecast of whether or where a film grows, even where the methods agree. A rule that we built on such steps called 22 of 50 published cases of selective deposition rightly (44%), where always saying “no selectivity” gets 25."], "doubts": ["Some of these results are doubtful; see the notes after them."], "coverages": {"about": "An energy of adding is the equation's, for each molecule that was added since the row before, and is negative where that is favourable. Heights are those of each molecule's top atom above the clean face's four highest heavy atoms. The hidden share and the widest opening (a circle's diameter) are of the molecules' van der Waals spheres, seen from straight above. The spacing is the mean distance to the nearest molecule's foot. Charges are Bader's, for each molecule's largest fragment. All but the energies are r²SCAN+rVV10's.", "in_order": [{"molecules": 0, "per_nm2": 0.0, "dipole_e_Å": 0.07, "work_function_eV": 4.96}, {"molecules": 1, "per_nm2": 0.7, "energy_of_adding_eV": {"r²SCAN+rVV10": -3.37, "rev-vdW-DF2": -2.99, "optB88-vdW": -3.21, "RPBE": -0.76}, "bonds_to_the_face": {"O–W": {"for_each_molecule": 3.0, "mean_Å": 2.18}}, "heights_Å": [5.7], "spacing_Å": 12.9, "hidden_share": 0.41, "widest_opening_Å": 7.2, "charge_e": -0.8, "dipole_e_Å": 0.9, "work_function_eV": 3.94}, {"molecules": 2, "per_nm2": 1.3, "bonds_to_the_face": {"O–W": {"for_each_molecule": 2.5, "mean_Å": 2.16}}, "heights_Å": [5.0, 5.8], "spacing_Å": 3.7, "hidden_share": 0.8, "widest_opening_Å": 3.4, "charge_e": -0.8, "dipole_e_Å": 1.12, "work_function_eV": 3.68}, {"molecules": 3, "per_nm2": 2.0, "bonds_to_the_face": {"O–W": {"for_each_molecule": 2.3, "mean_Å": 2.15}}, "heights_Å": [5.7, 7.3, 8.9], "spacing_Å": 4.0, "hidden_share": 0.97, "widest_opening_Å": 1.0, "charge_e": -0.75, "dipole_e_Å": 1.27, "work_function_eV": 3.5}, {"molecules": 4, "per_nm2": 2.7, "bonds_to_the_face": {"O–W": {"for_each_molecule": 2.8, "mean_Å": 2.21}}, "heights_Å": [5.3, 8.8, 9.0, 12.0], "spacing_Å": 3.9, "hidden_share": 0.98, "widest_opening_Å": 0.7, "charge_e": -0.75, "dipole_e_Å": 1.65, "work_function_eV": 3.03}, {"molecules": 5, "per_nm2": 3.4, "bonds_to_the_face": {"O–W": {"for_each_molecule": 3.0, "mean_Å": 2.26}}, "heights_Å": [11.9, 11.9, 12.0, 12.5, 12.5], "spacing_Å": 4.5, "hidden_share": 0.96, "widest_opening_Å": 1.9, "charge_e": -0.74, "dipole_e_Å": 2.43, "work_function_eV": 2.1}, {"molecules": 6, "per_nm2": 4.0, "bonds_to_the_face": {"O–W": {"for_each_molecule": 3.0, "mean_Å": 2.27}}, "heights_Å": [11.6, 11.6, 11.6, 12.4, 12.4, 12.4], "spacing_Å": 4.5, "hidden_share": 1.0, "widest_opening_Å": 0.0, "charge_e": -0.74, "dipole_e_Å": 2.62, "work_function_eV": 1.86}, {"molecules": 7, "per_nm2": 4.7, "bonds_to_the_face": {"O–W": {"for_each_molecule": 2.4, "mean_Å": 2.2}}, "heights_Å": [11.9, 12.3, 12.6, 12.8, 12.8, 13.1, 13.4], "spacing_Å": 4.1, "hidden_share": 1.0, "widest_opening_Å": 0.0, "charge_e": -0.72, "dipole_e_Å": 2.31, "work_function_eV": 2.24}, {"molecules": 8, "per_nm2": 5.4, "is": "the full layer", "bonds_to_the_face": {"O–W": {"for_each_molecule": 2.5, "mean_Å": 2.21}}, "formulas_after_protons_moved": {"PC₈H₁₈O₃": 4, "PC₈H₁₇O₃": 2, "PC₈H₁₉O₃": 2}, "heights_Å": [13.7, 13.7, 13.9, 13.9, 14.0, 14.0, 14.0, 14.5], "spacing_Å": 3.9, "hidden_share": 1.0, "widest_opening_Å": 0.2, "charge_e": -0.72, "dipole_e_Å": 2.34, "work_function_eV": 2.2}, {"molecules": 9, "per_nm2": 6.1, "is": "one more than the full layer", "bonds_to_the_face": {"O–W": {"for_each_molecule": 2.1, "mean_Å": 2.16}}, "heights_Å": [14.1, 14.2, 14.2, 14.3, 14.3, 14.3, 14.3, 14.3, 14.3], "spacing_Å": 3.9, "hidden_share": 1.0, "widest_opening_Å": 0.0, "charge_e": -0.7, "dipole_e_Å": 2.2, "work_function_eV": 2.36}]}, "full_layer": {"criterion": "By our own criterion the layer is full once further molecules would each gain over 2.0 eV less than the first, on average. That is, roughly and within bounds of our own, how much more weakly a molecule could bind and still be taken up and stay at 200 °C.", "molecules": 8, "per_nm2": 5.4, "count_by_each_method_among_the_listed_coverages": {"r²SCAN+rVV10": 8, "rev-vdW-DF2": 8, "optB88-vdW": 8}}, "values": [{"quantity": "the energy of adding the first molecule", "eV": {"r²SCAN+rVV10": -3.37, "rev-vdW-DF2": -2.99, "optB88-vdW": -3.21, "RPBE": -0.76}, "agreement": "The slab's 3 methods with dispersion agree on the sign, and span 0.38 eV, or 11% of r²SCAN+rVV10's value. RPBE, without dispersion, has the same sign as r²SCAN+rVV10."}, {"quantity": "the mean energy of adding a molecule, up to the full layer", "eV": {"r²SCAN+rVV10": -3.25, "rev-vdW-DF2": -2.91, "optB88-vdW": -3.3}, "agreement": "The slab's 3 methods with dispersion agree on the sign, and span 0.39 eV, or 12% of r²SCAN+rVV10's value."}], "notes": ["On a 3×3 mesh of k-points, r²SCAN+rVV10 moves the first molecule's energy by -0.04 eV (1%).", "On a 3×3 mesh of k-points, r²SCAN+rVV10 moves the full layer's mean energy by +0.02 eV (1%).", "optB88-vdW's values are less sure, since the program warned of the cell with 8 molecules and the cell with 9 molecules (density in vacuum).", "rev-vdW-DF2's values are less sure, since the program warned of the cell with 8 molecules and the cell with 9 molecules (density in vacuum).", "RPBE's values are less sure, since the program warned of the cell with 8 molecules and the cell with 9 molecules (density in vacuum)."], "structure": {"about": "The full layer as r²SCAN+rVV10 relaxed it, in Å, without the hydrogens on carbon. The vacuum lies along +z.", "cell_in_the_plane": [[12.94, 0.0], [-5.99, 11.47]], "molecules": ["C 1.39 6.16 25.42; C 0.50 6.62 24.28; C 0.89 6.05 22.92; C 0.02 6.59 21.80; C 0.31 6.00 20.42; C -0.61 6.60 19.36; C -0.52 6.02 17.95; C -1.61 6.67 17.11; P -1.53 6.77 15.31; O -2.95 6.85 14.80; O -0.70 7.96 14.84; O -0.63 5.50 14.88; H -1.08 4.64 15.06", "C 4.56 2.80 25.33; C 3.64 3.27 24.22; C 3.98 2.68 22.86; C 3.05 3.17 21.76; C 3.39 2.66 20.37; C 2.37 3.12 19.34; C 2.66 2.69 17.90; C 1.40 2.85 17.06; P 1.53 2.75 15.27; O 0.07 2.84 14.79; O 2.37 3.95 14.80; O 2.27 1.44 14.87; H 2.14 0.47 15.88", "C 7.52 5.17 25.68; C 6.71 5.66 24.49; C 7.09 4.99 23.17; C 6.28 5.53 21.99; C 6.68 4.97 20.63; C 5.89 5.65 19.51; C 6.26 5.30 18.07; C 5.51 6.24 17.14; P 5.65 6.16 15.35; O 4.93 7.43 14.87; O 7.08 6.00 14.88; O 4.83 4.87 14.88; H 3.87 4.69 15.10", "C 1.44 10.43 25.58; C 0.66 11.05 24.43; C 1.21 10.69 23.06; C 0.46 11.37 21.93; C 0.98 11.04 20.53; C 0.25 11.82 19.46; C 0.65 11.51 18.03; C -0.11 12.42 17.07; P 0.04 12.23 15.29; O -0.67 13.47 14.75; O 1.53 11.97 14.91; O -0.71 10.95 14.84; H 1.83 10.40 15.07", "C 11.08 3.56 25.66; C 10.33 2.93 24.50; C 10.66 3.57 23.16; C 9.93 2.93 21.99; C 10.30 3.53 20.64; C 9.51 2.90 19.50; C 9.89 3.41 18.11; C 8.87 2.93 17.10; P 9.13 3.13 15.33; O 7.73 3.23 14.76; O 10.11 4.19 14.91; O 9.90 1.75 14.91; H 9.31 0.97 15.04", "C 8.48 11.76 25.53; C 7.52 12.27 24.47; C 7.79 11.68 23.10; C 6.81 12.13 22.03; C 7.08 11.52 20.67; C 6.08 11.92 19.59; C 6.33 11.18 18.29; C 5.45 11.63 17.13; P 5.74 10.77 15.57; O 4.41 10.61 14.82; O 6.82 11.49 14.80; O 6.23 9.32 15.97; H 5.74 8.61 15.44", "C 4.92 8.70 25.93; C 5.10 9.20 24.51; C 4.25 8.45 23.49; C 4.46 8.94 22.06; C 3.59 8.24 21.03; C 3.84 8.75 19.62; C 2.92 8.14 18.57; C 3.21 8.72 17.19; P 2.04 8.26 15.91; O 2.00 9.43 14.83; O 2.18 6.97 15.17; O 0.74 8.48 16.75; H -0.01 8.45 16.08", "C 10.78 8.55 26.20; C 9.91 7.98 25.09; C 10.17 8.63 23.74; C 9.33 8.07 22.60; C 9.67 8.76 21.29; C 8.91 8.29 20.05; C 9.39 9.11 18.86; C 8.79 8.77 17.49; P 9.55 9.86 16.28; O 9.32 9.60 14.83; O 9.07 11.28 16.69; O 11.07 9.75 16.65; H 11.61 10.18 15.89"], "atoms_of_the_face_that_they_are_bonded_to": "W 2.35 3.88 12.64; W 2.13 6.59 12.69; W -0.57 8.19 12.67; W -0.81 10.87 12.68; W 5.05 2.16 12.68; W 4.84 4.89 12.60; W 4.67 7.64 12.68; W 1.93 9.28 12.62; W 7.70 0.53 12.62; W 7.56 3.28 12.66; W 7.33 6.02 12.70; W 4.43 10.38 12.69; W 10.22 1.66 12.61; W 10.06 4.36 12.64; W -3.10 7.06 12.68; W -0.01 0.01 12.69; W -0.18 2.74 12.69; W -0.38 5.47 12.60; W -3.32 9.83 12.73; W 2.49 1.11 12.70"}, "notes_on_the_results": {"doubts": ["The program warned of the cell with 8 molecules (density in vacuum).", "The program warned of the cell with 9 molecules (density in vacuum)."]}, "run_times": ["search for a layer's packing with the learned potential PET-MAD and D3(BJ), 10 runs (114 to 384 atoms): 352 to 2,404 s each on 32 vCPUs (AMD EPYC, Intel Xeon).", "r²SCAN+rVV10 relaxation, with the learned potential PET-MAD choosing the steps, 3 runs (84 to 294 atoms): 87 to 1,527 s each on 16 vCPUs (AMD EPYC, Intel Xeon).", "r²SCAN+rVV10 single point, with a search for lower electronic states, 13 runs (84 to 384 atoms): 1,046 to 5,885 s each on 16 vCPUs (AMD EPYC, Intel Xeon).", "anneals by molecular dynamics, and relaxations with a learned potential, and not DFT, 10 runs (114 to 384 atoms): 70 to 216 s each on one shared H100.", "r²SCAN+rVV10 start of a relaxation, with the learned potential PET-MAD choosing the steps, 50 runs (114 to 384 atoms): 212 to 1,932 s each on 16 vCPUs (AMD EPYC, Intel Xeon).", "r²SCAN+rVV10 relaxation of a molecule in the DFT code, with the learned potential PET-MAD choosing the steps (31 atoms): 51 s on 16 vCPUs (AMD EPYC).", "r²SCAN+rVV10 single point of a molecule in the DFT code, with a search for lower electronic states (31 atoms): 38 s on 16 vCPUs (AMD EPYC).", "r²SCAN+rVV10 relaxation of a molecule in the DFT code, with the learned potential PET-MAD choosing the steps (2 atoms): 11 s on 8 vCPUs (AMD EPYC).", "r²SCAN+rVV10 single point of a molecule in the DFT code, with a search for lower electronic states (2 atoms): 20 s on 8 vCPUs (AMD EPYC).", "search for a layer's weakest molecule with the learned potential PET-MAD and D3(BJ) (324 atoms): 312 s on 16 vCPUs (Intel Xeon).", "rev-vdW-DF2 single point, with a search for lower electronic states, 11 runs (84 to 354 atoms): 1,170 to 3,473 s each on 16 vCPUs (AMD EPYC, Intel Xeon).", "optB88-vdW single point, with a search for lower electronic states, 11 runs (84 to 354 atoms): 767 to 3,634 s each on 16 vCPUs (AMD EPYC, Intel Xeon).", "RPBE single point, with a search for lower electronic states, 11 runs (84 to 354 atoms): 639 to 3,320 s each on 16 vCPUs (AMD EPYC, Intel Xeon).", "rev-vdW-DF2 single point of a molecule in the DFT code, with a search for lower electronic states (31 atoms): 36 s on 16 vCPUs (AMD EPYC).", "optB88-vdW single point of a molecule in the DFT code, with a search for lower electronic states (31 atoms): 35 s on 16 vCPUs (AMD EPYC).", "RPBE single point of a molecule in the DFT code, with a search for lower electronic states (31 atoms): 29 s on 16 vCPUs (Intel Xeon).", "rev-vdW-DF2 single point of a molecule in the DFT code, with a search for lower electronic states (2 atoms): 18 s on 8 vCPUs (AMD EPYC).", "optB88-vdW single point of a molecule in the DFT code, with a search for lower electronic states (2 atoms): 16 s on 8 vCPUs (AMD EPYC).", "RPBE single point of a molecule in the DFT code, with a search for lower electronic states (2 atoms): 9 s on 8 vCPUs (AMD EPYC).", "r²SCAN+rVV10 single point, with a search for lower electronic states, 3 runs (84 to 324 atoms): 655 to 5,698 s each on 32 vCPUs (AMD EPYC, Intel Xeon)."]}